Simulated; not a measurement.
{"formula": "Cs2CdBr2F2", "space_group": "I4/mmm", "property": "band gap", "method": {"name": "HSE06, without phonons or spin–orbit coupling, but for the values that name the coupling", "program": "dft"}, "notes": ["The change that spin–orbit coupling makes to the gap is from HSE06 made self-consistent with it.", "Coordinates of k are in the reciprocal axes of the conventional cell."], "structure": {"cell": {"a": 4.827, "c": 16.473}, "sites": [["Cs", "4e", 0, 0, 0.3817], ["Cd", "2a", 0, 0, 0], ["Br", "4e", 0, 0, 0.1612], ["F", "4c", 0, 0.5, 0]], "relaxed_in": "r²SCAN+rVV10", "starting_structure": "a calculated one, made by putting other elements into a structure from the Materials Project or the Crystallography Open Database and relaxing it with the learned potential PET-OMat"}, "values": {"band_gap_eV": 4.56, "gap_type": "indirect", "valence_top_at": "zone-boundary point k = (0.5, 0.5, 0)", "conduction_bottom_at": "Γ", "least_direct_gap_eV": 4.63, "least_direct_gap_at": "Γ", "band_gap_with_spin_orbit_eV": 4.39, "valence_top_with_spin_orbit_at": "zone-boundary point k = (0, 0, 1)", "least_direct_gap_with_spin_orbit_eV": 4.43}, "ground_state": {"method": "r²SCAN+rVV10", "program": "dft", "energy_above_hull_meV_per_atom": 36, "band_gap_eV": 3.77, "magnetic_order": "none"}, "notes_on_the_results": {"on_the_method": {"known_error": "In our tests on ten ionic halides to which it gave 4 to 6 eV, HSE06 was 1.1 to 2.6 eV narrower than the measured band gap."}}, "run_times": {"this_property": ["HSE06 single point with band energies (7 atoms, 32 k-points, bands at 3 k-points): 17 s on 16 vCPUs (Intel Xeon).", "r²SCAN+SOC single point with band energies (7 atoms, 32 k-points, with a search for the band edges over many further k-points): 13 s on 16 vCPUs (Intel Xeon).", "HSE06+SOC single point (7 atoms, 32 k-points): 59 s on 16 vCPUs (Intel Xeon).", "r²SCAN single point, 2 runs (7 atoms): 7 s (75 k-points) and 14 s (243 k-points) on 4 vCPUs (Intel Xeon).", "r²SCAN single point with band energies, 2 runs (7 atoms, 75 k-points): 10 s (bands at 18 k-points) and 13 s (bands at 39 k-points) on 4 vCPUs (Intel Xeon).", "Together these used 27 vCPU-minutes."]}}